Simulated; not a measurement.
{"formula": "Ba3Fe2O7", "space_group": "I4/mmm", "property": "orbital make-up of the electronic states", "method": {"name": "r²SCAN+U (U = 2.5 eV on Fe), with Löwdin's projections of the states", "program": "our DFT code", "known_error": "In our tests on eleven compounds of Cr to Ni, VASP's U, which acts on other orbitals than our DFT code's, gave the d states 1 to 9 points more of the valence edge, in one made the lowest empty state another band's, and moved the d states' centre up by up to 0.4 eV and the anion's p down by up to 0.6 in the five where those were compared, while another choice of orbitals often changes a share by 10 to 60% of itself."}, "notes": ["Our DFT code projects the states on free atoms' orbitals, made orthogonal by Löwdin's method, and our own script averages over energy, so counts and shares are approximate.", "A shell's centre is the mean energy of the middle 80% of its filled states, over all its element's atoms, and its marks are the means around their 10% and 90% points. Its count includes its share of the bonds, so a formally empty shell has one too.", "What a shell has below the lowest energy that is counted, as in the 2s bands of N, O and F, is left out, so its count can be short.", "Energies are from the Fermi level, and states are counted down to −12 eV, or −17 for Ba 5p. A shell may have gaps between its marks, so its centre is a mean and needn't be a level. Weight in a distant band can pull a mark far out, and the centre too.", "The U lowers the filled states of the shell that it acts on and raises the empty ones, so these figures depend on its size.", "Densities of states are of both spins, and are converged to about 5%, except beside narrow peaks and in dips. Those at the Fermi level are averaged over about 0.1 eV, so beside a steep edge they take in its tail.", "The rest of the states lies in shells that aren't named, such as most elements' outer s, or in no orbital, as between the atoms. Most metals' empty p shells aren't projected on, so their neighbours' counts and shares take in part of that weight.", "The empty d shell of Ba is projected on for the shares, and not for the counts.", "The d shell of Ba is wide enough to take in part of the neighbours' states, so its weight at the Fermi level can be too high.", "These states are calculated without spin–orbit coupling, which would split Ba 5p.", "The remaining notes are on the crystal's structure and ground state.", "r²SCAN+U can choose the wrong magnetic order, or give one to a crystal that really has none."], "caution": "The crystal's structure or ground state is in some doubt; see the notes after the results.", "structure": {"cell": {"a": 3.986, "c": 21.065}, "sites": [["Ba", "2a", 0, 0, 0], ["Ba", "4e", 0, 0, 0.1824], ["Fe", "4e", 0, 0, 0.4056], ["O", "2b", 0, 0, 0.5], ["O", "4e", 0, 0, 0.3144], ["O", "8g", 0, 0.5, 0.0944]], "relaxed_in": "r²SCAN+U (U = 2.5 eV on Fe)", "starting_structure": "a calculated one from the Alexandria database"}, "values": {"filled_shells": {"Ba 5p": {"electrons_per_atom": 5.9, "centre_eV": -10.6, "lower_mark_eV": -11.2, "upper_mark_eV": -8.8}, "Fe 3d": {"electrons_per_atom": 5.7, "centre_eV": -5.89, "lower_mark_eV": -7.0, "upper_mark_eV": -2.3}, "O 2p": {"electrons_per_atom": 5.2, "centre_eV": -2.16, "lower_mark_eV": -5.1, "upper_mark_eV": -0.7}}, "states_at_the_fermi_level_per_eV_per_atom": 0.18, "mean_states_per_eV_per_atom_in_ranges_from_the_fermi_level": {"−1.5 to 0 eV": 0.81, "−0.3 to 0 eV": 0.17, "0 to 0.3 eV": 0.11, "0 to 1.5 eV": 0.12}, "shares_at_the_fermi_level_percent": {"O 2p": 77, "Fe 3d": 16, "Ba 5d": 2, "the rest": 5}, "states_at_the_fermi_level_per_eV_per_atom_of_its_element": {"Ba 5d": 0.012, "Fe 3d": 0.17, "O 2p": 0.23}}, "ground_state": {"method": "r²SCAN+U", "program": "our DFT code", "energy_above_hull_meV_per_atom": 19, "magnetic_order": "ferromagnetic", "kind_of_order_is_decided_in_this_method": false}, "notes_on_the_results": {"notes": ["Within 1.5 eV of the Fermi level the density of states, per eV and atom and averaged over about 0.1 eV, is highest (1.28) at −1.25 eV. It stays above half of that from −2.58 to −0.58 eV, which reaches beyond those 1.5 eV. Within 1.5 eV of the Fermi level it is lowest (0.078) at +0.75 eV.", "The remaining notes are on the crystal's structure and ground state.", "The magnetic order is undecided, since the lowest states are too close to rank with confidence.", "The Fe ions lie on a symmetry axis and, by a rough count from the net moment, may have their d level partly filled, and no run started from a Jahn–Teller distortion that alternates from ion to ion. So r²SCAN+U could have missed a gap that needs such a distortion, or an order of the orbitals or charges.", "The electrons with a U may settle in several states, and this is the lowest that a search found in this cell.", "The crystal comes out as a metal with its U, which suits insulators: a U favours moments, and an order of charges or orbitals that would open a gap can be missed."]}, "run_times": {"this_property": ["Our DFT code, r²SCAN+U single point with density of states, 2 runs (12 atoms, 9×9×9 k-mesh, 17×17×17 k-mesh for the density of states, spin-polarised): 69 to 72 s each on 16 vCPUs (AMD EPYC).", "Of these, the runs added for the analysis of the shells (methods run: r²SCAN+U) used 18 vCPU-minutes.", "Of these, the runs added for the analysis of the Fermi level (methods run: r²SCAN+U) used 19 vCPU-minutes.", "A calculation may also rest on runs that weren't added for it."]}}